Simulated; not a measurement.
{"formula": "MgSn2O5", "space_group": "Cmcm", "property": "point defect", "of": {"defect": "Li on Mg's site"}, "method": {"name": "r²SCAN supercell at one k-point, searched from several starting structures in PBEsol, corrected for its size, and set against HSE06's band edges", "program": "VASP 6.6.1, with our DFT code for the band edges and the permittivity, and pydefect 0.10.1 for the correction", "known_error": "Twenty-four acceptors' levels were 0.26 eV from measured ones on average, and mostly too deep, and localised holes were up to 0.8 eV too deep; formation energies were 0.5 eV off for Schottky and Frenkel pairs, nearly all in halides, and a like calculation of neutral oxygen vacancies was 0.8 eV off."}, "notes": ["Charges from +3 to −1 were calculated, in a supercell of 80 atoms whose images lie 10.2 Å apart. There, at one mean-value k-point, away from Γ, VASP relaxed 14 defect structures with PBEsol, and then, with r²SCAN, the best at each charge that the defect held. A relaxation stops, often at its first step in the second functional, once it is predicted to gain under 4 meV more in the first or 8 meV in the second, and that gain is counted. One that runs out of steps may have up to 50 meV left. The size correction (after Kumagai and Oba) uses a static permittivity of 8.1 to 10.8 by axis.", "This Li has no valence electron left to give once the defect's charge is −1, so at +1 the further holes are on the host's atoms. Only the nearest neighbours are listed, so longer bonds may be left out. HSE06 often makes so wide a gap too narrow, by a few tenths of an eV or, in the widest, by over 2 eV, so levels may lie further from one edge or both than is given, and one just inside the true gap may be missed. The edges' error also passes into the formation energies of charged states, and of those with a shallow or localised carrier.", "The remaining notes are on the crystal's structure and ground state.", "The gap in r²SCAN is typically 20 to 30% too narrow, by our tests."], "caution": "Some of these results are doubtful; see the notes after them.", "structure": {"cell": {"a": 3.941, "b": 10.319, "c": 10.214}, "sites": [["Mg", "4c", 0, 0.1877, 0.25], ["Sn", "8f", 0, 0.1356, 0.5666], ["O", "4c", 0, 0.7745, 0.25], ["O", "8f", 0, 0.0516, 0.1151], ["O", "8f", 0, 0.3059, 0.0642]], "relaxed_in": "r²SCAN", "starting_structure": "a calculated one from the Materials Project"}, "values": {"host_band_gap_eV": 3.6, "stable_charges": [1, 0, -1], "further_charges_may_be_stable": true, "transition_levels": [{"charges": "+1/0", "above_valence_band_eV": null, "below_conduction_band_eV": null}, {"charges": "0/-1", "above_valence_band_eV": 1.61, "below_conduction_band_eV": 1.99, "kind": "hole localised at the defect"}], "formation_energy_with_fermi_level_at_valence_band_top_eV": {"+1": 0.71, "0": 1.64, "-1": 3.25}, "formation_energy_with_fermi_level_in_mid_gap_eV": 1.45, "growth_for_these_energies": {"favours_the_defect": "most", "chemical_potentials_from_elements_at_0_K_eV": {"Li": -2.83, "Mg": -4.88}, "in_equilibrium_with": ["the phases into which the crystal would decompose, in its place", "O₂ gas at 1000 K and 1 bar", "solid Mg₂SnO₄ from Alexandria", "solid Li₂SnO₃"]}, "unpaired_electrons": {"+1": 0, "0": 1, "-1": 0}, "capture_of_a_carrier": {"charge_before": 0, "captures": "electron", "zero_phonon_line_eV": 1.99, "relaxation_energy_eV": 1.31, "mean_phonon_energy_meV": 58, "huang_rhys_factor": 22.5, "classical_barrier_to_nonradiative_capture_eV": 0.09, "emission_peak_if_radiative_eV": null, "emission_width_at_300_K_eV": null}}, "ground_state": {"method": "r²SCAN", "program": "our DFT code", "energy_above_hull_meV_per_atom": 57, "magnetic_order": "none"}, "notes_on_the_results": {"notes": ["Aligned by the mean electrostatic potential, HSE06's valence-band top lies 0.76 eV below r²SCAN's, and its conduction-band bottom 0.21 eV above r²SCAN's, whose gap is 2.62 eV with the supercell's settings. These values leave out spin–orbit coupling, which hardly changes the ground state's gap. Unless it is said below, a deep level stays put while those edges move, so its depth changes by that edge's shift.", "The level (+1/0) isn't settled, since if the localised hole comes out too deep, it comes out too near the valence band. The crossing (+1/−1) doesn't depend on that, and lies 1.27 eV above the valence-band top. At the level (0/−1) the hole is localised on a pair of O that were 2.60 Å apart. Its energy is taken from the orbital that it empties, in the distorted cell with that orbital filled, since r²SCAN would spread it out, and moves with the valence-band top from r²SCAN to HSE06.", "At a charge of −1, it has 6 O at 1.87 to 2.45 Å, where Mg had 6 O at 1.97 to 2.26 Å. At a charge of +1, it has 6 O at 1.99 to 2.20 Å, where Mg had 6 O at 1.97 to 2.26 Å, and two O have formed a bond of 1.52 Å. At a charge of +2, with one unpaired electron and 95% of the atoms' spin on two O, it has 6 O at 2.03 to 2.15 Å, where Mg had 6 O at 1.97 to 2.26 Å, and lies 0.4 Å off the site, and 2 O atoms have moved 0.7 Å off their sites, and two O have formed a bond of 1.34 Å. At a charge of 0 the defect has the localised hole. It is shared by two O, which close from 2.60 to 2.36 Å and hold 50% and 33% of its orbital.", "These energies put the crystal 57 meV per atom above its competing phases of other formulas, so it is taken as level with them, which narrows the chemical potentials' range or fixes them.", "At a charge of 0 the defect can capture an electron from the conduction-band bottom, which frees 1.99 eV. The atoms then move, by 2.5 amu^½ Å in mass-weighted distance, and give 1.31 eV to phonons, so the emission peaks at 0.68 eV. Of that relaxation, 0.33 eV is the correction for the cell's size, mostly for the ions' polarisation beyond it. The motion and its forces are only those within the cell. By the forces that set off that motion, the phonons' mean energy is 58 meV, and so the Huang–Rhys factor is 23. That makes the band 0.65 eV wide at half its height in the cold, and 0.72 eV at 300 K. The two states' parabolas cross 0.09 eV up, which is the classical barrier to capture without light. Any error in HSE06's gap passes into these energies. Stiff modes rule the phonons' mean energy, so the Huang–Rhys factor is a lower bound. By these energies so much of what the capture frees goes to phonons that it would hardly give light, so its peak and width are only for information. In our tests in GaN, this method's emission peaks were 0.15 to 0.9 eV too low.", "At a charge of +2 the last hole lies on the host, is repelled by the defect, and is bound by less than the valence-band top moves from r²SCAN to HSE06, so that charge isn't counted. By this method a hole also traps itself in the perfect crystal, by 0.78 eV, so no more than the rest of its depth binds it to the defect. Whether a charge more positive than +1 is stable isn't known, since that turns on an energy that this method can't give.", "These numbers aren't settled, and are only for information. With the Fermi level at the valence-band top, the formation energy came out at −0.05 eV at a charge of +2. Counted from the valence-band top, the runs put the level (+2/+1) at 0.76 eV and the level (+1/0) at 0.94 eV.", "O₂ is taken as no richer than at 1000 K and 1 bar, and all else is at 0 K. With the Fermi level less than 0.35 eV below the conduction-band bottom its energy is below zero, so it would form until it had pushed the Fermi level back. No growth is in equilibrium with so unstable a crystal. Its own atoms' chemical potentials are on average 0.06 eV higher than those that are used, and one element's may be many times that, which would shift the formation energies, but not the levels."]}, "run_times": {"this_property": ["Our DFT code, r²SCAN single point (16 atoms, 48 k-points): 13 s on 4 vCPUs (Intel Xeon Platinum 8488C).", "Our DFT code, HSE06 single point with band energies (16 atoms, 81 k-points, bands at 3 k-points): 86 s on 16 vCPUs (AMD EPYC).", "Our DFT code, r²SCAN single point with band energies (16 atoms, 96 k-points, bands at 4 k-points): 8 s on 4 vCPUs (Intel Xeon 6975P-C).", "Our DFT code, r²SCAN DFPT Γ-point phonons, permittivity and Born charges with their ground state (16 atoms, 80 k-points, further k-points of its own for the field's response): 88 s on 4 vCPUs (Intel Xeon 6975P-C).", "pydefect, finite-size charge corrections, 22 runs: 2 to 4 s each on 4 vCPUs (AMD EPYC), summing to 58 s.", "Its runs, timed or not, include those on the perfect crystal, and any on an element, but not those behind its hull of competing phases."]}}